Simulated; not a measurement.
{"formula": "CaCo2Zn", "space_group": "R3m", "property": "plasma frequency and Fermi velocity", "method": {"name": "r²SCAN", "program": "The DFT code and BoltzTraP2 26.3.1", "known_error": "In our tests on 28 metals, its plasma frequencies missed the measured ones by 13% in the median and were mostly too high, most of all in the magnets Fe and FeSn, at 1.7 and 2.6 times the measured."}, "notes": ["BoltzTraP2 interpolated the bands from 366 irreducible k-points. The sums over the Fermi surface are at 300 K, without spin–orbit coupling. The plasma frequency is Drude's, unscreened. All electrons are taken to have one mean free path λ, which isn't calculated. Correlations that make electrons heavier are left out.", "These are the figures of the magnetic order that is given, and can change much with that order.", "The remaining notes are on the crystal's structure and ground state.", "r²SCAN puts the magnetic metals Cr, Fe and Co too low in energy beside many of their compounds, so one that has been made can seem unstable, most of all where that element is among its competing phases.", "r²SCAN can give a metal moments that are too large, or that the real one lacks, and can choose the wrong order."], "structure": {"cell": {"a": 4.02, "c": 15.408}, "sites": [["Ca", "3a", 0, 0, 0], ["Co", "3a", 0, 0, 0.1928], ["Co", "3a", 0, 0, 0.5199], ["Zn", "3a", 0, 0, 0.805]], "relaxed_in": "r²SCAN", "starting_structure": "a calculated one from the Alexandria database"}, "values": {"plasma_frequency_eV": 4.15, "rms_fermi_velocity_1e5_m_per_s": 4.94, "resistivity_times_mean_free_path_1e-16_ohm_m2": 16.1, "lowest_plasma_frequency_eV": 2.45, "highest_plasma_frequency_eV": 4.78, "resistivity_times_mean_free_path_along_best_axis_1e-16_ohm_m2": 12.3, "resistivity_times_mean_free_path_along_worst_axis_1e-16_ohm_m2": 43.7, "spin_polarisation_of_current_percent": 51}, "ground_state": {"method": "r²SCAN", "program": "dft", "energy_above_hull_meV_per_atom": 110, "magnetic_order": "ferromagnetic"}, "notes_on_the_results": {"notes": ["The plasma frequency is 4.78 eV in the ab plane and 2.45 along c, with a root mean square of 4.15.", "The resistivity times λ is 12.3 × 10⁻¹⁶ Ω m² in the ab plane and 43.7 along c, with a harmonic mean of 16.1.", "The mean plasma frequency is 3.60 eV for the majority spin and 2.06 eV for the minority spin, which add in squares. In these sums the two spins have 0.20 and 0.29 states per eV and atom, with root-mean-square velocities of 6.70 and 3.20 × 10⁵ m/s. With one relaxation time, the current's spin polarisation is 51%, in favour of the majority spin."]}, "run_times": {"this_property": ["r²SCAN single point with band energies, 3 runs (4 atoms, 4,000 k-points, spin-polarised): from 20 s (bands at 320 k-points) to 31 s (bands at 366 k-points) on 16 vCPUs, summing to 78 s.", "BoltzTraP2, band interpolation and Boltzmann transport, 2 runs (4 atoms, 6 bands): 16 s (133 irreducible k-points) and 17 s (366 irreducible k-points) on 4 vCPUs (AMD EPYC).", "Together these used 23 vCPU-minutes."]}}